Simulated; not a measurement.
{"formula": "CeNiC2", "space_group": "Amm2", "property": "the elastic constants, and the bulk, shear and Young's moduli", "method": {"name": "small strains, starting from the crystal as relaxed in OFR2", "program": "VASP 6.6.1", "run_in": "OFR2", "as_run": ["VASP strained the relaxed crystal, in OFR2."], "by_quantity": ["bulk modulus: OFR2, Hill's mean"], "in_general": "The cell is strained slightly along each independent direction, its atoms are relaxed, and the elastic constants are read from the stresses, in the ground state's own method and magnetic order. The moduli are Hill's means for a dense polycrystal at 0 K. They say how a perfect crystal gives at first, and nothing of when it yields or breaks. Our DFT code, VASP or ABINIT gives the forces and stresses, and our own scripts fit the constants to them. Outside our DFT code they also relax the atoms, and they correct VASP's stress for its cutoff."}, "notes": ["VASP strained the relaxed crystal, in OFR2."], "caution": "Some of these results are doubtful; see the notes after them.", "values": {"bulk_modulus_in_GPa": 163, "shear_modulus_in_GPa": 66, "Young's_modulus_in_GPa": 174}, "structure": {"cell": {"a": 3.802, "b": 4.508, "c": 5.951}, "sites": [["Ce", "2a", 0, 0, 0], ["Ni", "2b", 0.5, 0, 0.3994], ["C", "4e", 0.5, 0.1559, 0.709]], "relaxed_in": "OFR2", "starting_structure": "a calculated one from the Materials Project"}, "notes_on_the_results": {"notes": ["Elastic constants in GPa (atoms relaxed under strains of about 2%, x along a and y in the plane of a and b): C₁₁ = 206, C₁₂ = 77.6, C₁₃ = 113, C₂₂ = 331, C₂₃ = 173, C₃₃ = 256, C₄₄ = 116, C₅₅ = 37.1, C₆₆ = 64.4.", "A polycrystal, by Hill's mean: bulk modulus 163 GPa, shear modulus 65.9 GPa, Young's modulus 174 GPa, Poisson's ratio 0.32.", "The constants are rough, as the different strains' results disagree by up to 24 GPa.", "A strain moves atoms by up to 0.12 Å, so a constant may depend on the strain's size."], "on_the_method": {"caveats": ["The constants are rough, as the different strains' results disagree by up to 24 GPa."]}}, "run_times": {"this_calculation": ["The learned potential PET-OMat, finite-difference Hessian to precondition DFT's relaxation, 7 runs (4 atoms): 7 to 11 s each on 4 vCPUs, summing to 66 s.", "VASP, OFR2 relaxation in a fixed cell for the elastic constants, 7 runs (4 atoms, 7,600 k-points): from 12 min (2 steps) to 8.1 h (15 steps) on 32 vCPUs, summing to 23 h.", "VASP, OFR2 single point for the elastic constants (4 atoms, 7,600 k-points): 13 min on 16 vCPUs (Intel Xeon).", "Together these used 726 vCPU-hours."]}}